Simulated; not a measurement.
{"compound": "Hf(C5H5)2(OMe)Cl", "formula": "C11H13ClHfO", "g_per_mol": 375.2, "ligands_with_charges_guessed_from_their_bond_lengths": {"C5H5": "c1cc[cH-]c1, bound by 5 C in the start", "OMe": "C[O-], bound by 1 O in the start", "Cl": "[Cl-], bound by 1 Cl in the start"}, "crystal": "This packing is hypothetical. The start is the measured structure of Ti(C5H5)2(OMe)Cl (at 295 K, Gibson et al., 1996, doi:10.1107/S0108270195012297; COD 2004660), with its Ti replaced by Hf. A real crystal of the compound, if there is one, may pack or join in another way, which would probably make it less volatile. As it's used here, it's in Pbca and is made of molecules, with 8 C11H13ClHfO in a primitive cell.", "method": "Plane-wave PAW DFT in VASP 6.6.1, at 520 eV, without spin–orbit coupling. rev-vdW-DF2 relaxed the crystal, with its cell and in its starting symmetry unless a mode at Γ proved clearly unstable, and the free molecule. r²SCAN-D4, r²SCAN+rVV10 and, in all but the dearest crystals, PBE0-D4 are single points on those structures. The compound is taken to stay this crystal and to evaporate whole: melting, other crystal forms, the loss of a ligand and decomposition weren't calculated, so a value doesn't show that it can be sublimed. Each molecule is in a cube that keeps it over 9 Å from its images, with a dipole correction. The crystal's k-mesh is 2×2×1 for its energies, in a primitive cell of 11.5×12.5×15.0 Å, and repeats over at least 10.5 Å for its relaxation. PBE0's exact exchange is cut off at 7 Å in both phases. No larger or smaller molecule was tried in the vapour. Its vibrations weren't calculated, so it has no vapour pressure, and the crystal's stability is untested.", "known_errors": ["In a check against measurements, rev-vdW-DF2 met our marks for enthalpies and temperatures, but missed our mark for changes between like compounds. They're mostly halides, carbonyls, cyclopentadienyls and β-diketonates, with no amide or alkoxide. Some vibrations, single points and gases' shapes were redone after its first scores.", "On 69 measured crystals the enthalpy's mean error was 13% in rev-vdW-DF2, 13% in r²SCAN-D4, 19% in r²SCAN+rVV10 and 11% in PBE0-D4, with biases of +8%, +3%, +17% and +3%. Part of that is the measurements', as two of one compound differ by 13% on average, in the 39 that have several. In rev-vdW-DF2 the change between 92 like pairs was off by 14 kJ/mol (81% of its mean size), with the right sign in 40 of the 53 changes of 10 kJ/mol or more.", "On 29, the kelvins at which a measured pressure is reached were off by 8%, 12%, 8% and 12%, in that order of methods, and the pressures by a mean 1.0, 1.6, 1.0 and 1.7 powers of ten. For the 16 metal-organics, hypothetical packings included, log10 of the calculated pressure over the measured one averaged +1.2, +1.9, +0.1 and +2.4, and 9 M(acac)3's entropies of sublimation were 12 to 20% too high, which r²SCAN+rVV10's high enthalpies offset.", "Hypothetical packings were off by 24% in 25 enthalpies and 15% in 6 temperatures, in rev-vdW-DF2. The worst temperature, ZrBr4's, was off by -44%.", "A second DFT program, our DFT code, repeated 44 early crystals' static energies on the same structures. It differed by a mean 1.5% in r²SCAN+rVV10, but was always lower in rev-vdW-DF2: by 4 to 7% for compounds with carbon, and by up to 18% for halides.", "In small crystals, 680 eV (six tested) or finer grids (five) moved the static energies by 0.6% at most. Another 3 Å on the least vacuum and the mesh's least repeat (eleven) moved them by up to 0.3%, or 2% in SbI3. A larger cell for the vibrations moved six crystals' entropies by up to 1.6%, and their lowest optical modes by up to 7%, but in 39 whose first cell had forces of over 0.04 eV/Å it moved the entropy by up to 6%, and in 17 of those a low mode by 10 to 58%. ", "For a random 30 early molecules of over 35 atoms, a longer search of the gas's shapes, from another seed, gained at most 0.6 kJ/mol (0.3% of the static energy). "], "spin": {"net_unpaired_electrons": "0", "about": "No other spin of the crystal's own molecule was calculated."}, "sublimation": [{"change": "Hf(C5H5)2(OMe)Cl, crystal → Hf(C5H5)2(OMe)Cl, gas", "static_energy_kJ_per_mol": {"rev-vdW-DF2": 112.8, "r²SCAN-D4": 98.3, "r²SCAN+rVV10": 117.2, "PBE0-D4": 96.2, "range": "21.0 kJ/mol, 20% of their mean size"}, "enthalpy_at_298_K_kJ_per_mol_guessed_as_2RT_less": {"rev-vdW-DF2": 107.8, "r²SCAN-D4": 93.4, "r²SCAN+rVV10": 112.2, "PBE0-D4": 91.2, "range": "21.0 kJ/mol, 21% of their mean size"}}], "parts_of_the_first_static_energy_kJ_per_mol": {"parting_the_rigid_molecules_in_rev-vdW-DF2": 117.4, "their_relaxing_in_the_gas_in_rev-vdW-DF2": -4.6, "the_D4_term_of_r²SCAN-D4": 53.3, "the_D4_term_of_PBE0-D4": 91.9}, "in_rev-vdW-DF2": {"mean_bonds_Å": {"relaxed_crystal": {"Hf–Cl": 2.462, "Hf–O": 1.941, "Hf–C": 2.514}, "gas": {"Hf–Cl": 2.422, "Hf–O": 1.929, "Hf–C": 2.525}}, "crystal": {"density_g_per_cm3": 2.303, "short_contacts_between_molecules_Å": {"C···H": 2.68, "C···C": 3.27, "Cl···H": 2.75, "Hf···C": 4.39}, "space_group": "Pbca", "hall_symbol": "-P 2ac 2ab", "cell_Å_and_degrees": [11.504, 15.028, 12.519, 90.0, 90.0, 90.0], "fractional_sites": "Hf 0.3689 0.3173 0.3283; Cl 0.5363 0.3082 0.4504; O 0.2595 0.3602 0.4345; C 0.2237 0.4367 0.4906; C 0.3321 0.4716 0.2574; C 0.3212 0.4103 0.1714; C 0.4490 0.4706 0.2924; C 0.4339 0.3745 0.1497; C 0.5120 0.4109 0.2252; C 0.2713 0.2065 0.2077; C 0.3867 0.1739 0.2203; C 0.2152 0.2019 0.3085; C 0.4019 0.1499 0.3291; C 0.2960 0.1676 0.3838; H 0.1501 0.4695 0.4494; H 0.1948 0.4179 0.5715; H 0.2953 0.4856 0.4985; H 0.2619 0.5105 0.2923; H 0.2414 0.3957 0.1279; H 0.4844 0.5079 0.3596; H 0.4560 0.3265 0.0875; H 0.6039 0.3947 0.2312; H 0.2322 0.2293 0.1333; H 0.4506 0.1681 0.1565; H 0.1273 0.2239 0.3267; H 0.4814 0.1239 0.3645; H 0.2795 0.1586 0.4686"}, "gas": {"Hf(C5H5)2(OMe)Cl": {"search": "The learned potential OrbMol-v2 relaxed 24 shaken starts, with any groups turned, and no other isomer tried. DFT relaxed the shape that it has in the crystal's start, and the potential's lowest. The second ended lower, by 1.9 kJ/mol. One ring was then turned halfway to its next atom and it was relaxed again, which gained under 0.3 kJ/mol, if anything.", "ligand_atoms_at_bonding_distance": "Hf has 10 C and 1 Cl and 1 O", "dipole_D": 3.43, "structure_Å": "Hf 0.055 0.003 0.014; Cl 1.274 -0.290 -2.058; O 1.413 -0.648 1.219; C 2.015 -1.658 1.976; C -0.191 2.374 -0.875; C 1.021 2.338 -0.120; C -1.266 2.177 0.017; C 0.685 2.132 1.235; C -0.725 1.990 1.325; C -1.295 -1.818 -1.128; C -0.761 -2.392 0.051; C -2.199 -0.792 -0.754; C -1.351 -1.733 1.165; C -2.242 -0.748 0.670; H 1.323 -2.504 2.155; H 2.903 -2.047 1.446; H 2.341 -1.265 2.955; H -0.262 2.500 -1.952; H 2.025 2.424 -0.528; H -2.321 2.149 -0.248; H 1.388 2.011 2.055; H -1.293 1.820 2.238; H -1.018 -2.082 -2.145; H -0.009 -3.176 0.093; H -2.772 -0.166 -1.434; H -1.138 -1.931 2.214; H -2.854 -0.082 1.272"}}}, "run_times": ["r²SCAN single point on a molecule, to choose its spin, in VASP (27 atoms): 56 s on 16 vCPUs (AMD EPYC).", "rev-vdW-DF2 relaxation of a crystal and its cell in VASP (216 atoms): 3,036 s on 32 vCPUs (AMD EPYC).", "single points on a crystal, up to r²SCAN+rVV10, in VASP (216 atoms): 543 s on 32 vCPUs (Intel Xeon).", "single points on a crystal, up to PBE0, in VASP (216 atoms): 4,264 s on 32 vCPUs (AMD EPYC).", "rev-vdW-DF2 single point on a molecule in its crystal's shape, in VASP (27 atoms): 55 s on 16 vCPUs (AMD EPYC).", "a search of a molecule's shapes, with the learned potential OrbMol-v2 (27 atoms): 146 s on 8 vCPUs (AMD EPYC).", "rev-vdW-DF2 relaxation of a molecule in VASP, 3 runs (27 atoms): 696 to 961 s each on 16 vCPUs (AMD EPYC, Intel Xeon).", "single points on a molecule, up to r²SCAN+rVV10, in VASP (27 atoms): 256 s on 16 vCPUs (AMD EPYC).", "single points on a molecule, up to PBE0, in VASP (27 atoms): 94 s on 16 vCPUs (AMD EPYC)."]}